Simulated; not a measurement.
{"formula": "C12H11NO4", "space_group": "P-1", "property": "effective masses", "method": {"name": "r²SCAN+rVV10 without spin–orbit coupling or phonons, as the bare bands' conductivity masses, averaged over each edge's carriers at 300 K", "program": "The DFT code and BoltzTraP2 26.3.1"}, "notes": ["A carrier's mass is the harmonic mean over directions.", "The distance to the next band is the least at one k-point, among the states within 0.1 eV of the edge.", "A density-of-states mass gives the effective density of states at 300 K, and can lie under the conductivity mass where a band isn't parabolic.", "Values are capped at 50 mₑ. A heavier mass is only rough, and the interpolation's noise can make it far too light.", "Coordinates of k are in the reciprocal axes of the conventional cell.", "The remaining notes are on the crystal's structure and ground state.", "In a crystal of molecules, the gap in r²SCAN+rVV10 was typically 35 to 45% narrower than by G₀W₀ in our tests."], "structure": {"cell": {"a": 6.877, "b": 8.542, "c": 8.954, "alpha": 90.59, "beta": 104.61, "gamma": 91.59}, "sites": [["C", "2i", 0.1651, 0.2315, 0.4089], ["C", "2i", 0.1737, 0.3507, 0.286], ["C", "2i", 0.2045, 0.3211, 0.5554], ["C", "2i", 0.2158, 0.2776, 0.7054], ["C", "2i", 0.226, 0.0693, 0.3925], ["C", "2i", 0.2455, 0.4764, 0.521], ["C", "2i", 0.2556, 0.9186, 0.011], ["C", "2i", 0.2689, 0.3921, 0.8223], ["C", "2i", 0.2485, 0.636, 0.2864], ["C", "2i", 0.3015, 0.591, 0.6354], ["C", "2i", 0.3125, 0.5455, 0.7868], ["C", "2i", 0.3112, 0.0256, 0.2598], ["H", "2i", 0.1333, 0.8547, 0.9317], ["H", "2i", 0.1823, 0.6189, 0.1631], ["H", "2i", 0.1834, 0.1571, 0.7308], ["H", "2i", 0.2729, 0.3627, 0.9404], ["H", "2i", 0.2916, 0.0091, 0.4995], ["H", "2i", 0.1692, 0.7277, 0.3296], ["H", "2i", 0.299, 0.0237, 0.9581], ["H", "2i", 0.3359, 0.7112, 0.6112], ["H", "2i", 0.3557, 0.6328, 0.8787], ["H", "2i", 0.3868, 0.847, 0.0512], ["H", "2i", 0.4076, 0.6694, 0.3068], ["O", "2i", 0.0202, 0.1049, 0.3667], ["O", "2i", 0.145, 0.3249, 0.148], ["O", "2i", 0.1773, 0.9628, 0.1405], ["O", "2i", 0.4901, 0.0426, 0.2698], ["N", "2i", 0.2226, 0.4914, 0.3618]], "relaxed_in": "r²SCAN+rVV10", "starting_structure": "a measured one from the Crystallography Open Database"}, "values": {"electron_mass_mₑ": 6.3, "electron_masses_by_direction_mₑ": {"at 4° from [1−10]": 3.4, "at 10° from [110]": 9.7, "at 6° from the normal to the ab plane": 14}, "electron_density_of_states_mass_mₑ": 5.0, "effective_density_of_conduction_states_at_300_K_per_cm3": 2.8e+20, "conduction_bottom_at": "zone-boundary point k = (0, 0.5, 0)", "distance_to_the_next_conduction_band_eV": 0.03, "hole_mass_mₑ": 18, "hole_masses_by_direction_mₑ": {"at 7° from a": 7.3, "at 7° from the normal to the ab plane": 44, "normal to the ac plane": "over 50"}, "hole_density_of_states_mass_mₑ": 12, "effective_density_of_valence_states_at_300_K_per_cm3": 9.9e+20, "valence_top_at": "zone-boundary point k = (0.5, 0, −0.5)", "distance_to_the_next_valence_band_eV": 0.02}, "ground_state": {"method": "r²SCAN+rVV10", "program": "dft", "energy_above_hull_meV_per_atom": 259, "magnetic_order": "none"}, "notes_on_the_results": {"notes": ["Holes, whose edge lies at the zone-boundary point k = (0.5, 0, −0.5): 7.35 mₑ at 7° from a, 43.5 at 7° from the normal to the ab plane and 120 normal to the ac plane, with a harmonic mean of 17.9. Their density-of-states mass, with all bands and valleys, is 11.6 mₑ. At the edge's own wavevector, the next band lies 0.29 eV lower. Among the states within 0.1 eV of the edge, that vertical distance falls to about 0.02 eV.", "The remaining notes are on the crystal's structure and ground state.", "Its volume ends 7% smaller than in the measured structure from which it began. The calculation leaves out thermal and zero-point expansion."], "on_the_method": {"known_error": "We have no test on crystals of molecules or on bands as narrow as its electrons' and holes', whose masses depend strongly on the functional, and whose real carriers often hop as small polarons."}}, "run_times": {"this_property": ["r²SCAN+rVV10 single point with band energies, 4 runs (56 atoms, 24 k-points): from 12 s (bands at 61 k-points) to 2.1 min (bands at 320 k-points) on 16 vCPUs, summing to 3.5 min.", "BoltzTraP2, band interpolation and Boltzmann transport (56 atoms, 4 bands, 322 irreducible k-points): 3 s on 4 vCPUs (Intel Xeon).", "Together these used 56 vCPU-minutes."]}}